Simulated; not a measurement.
{"step": "SiC* → C* + Si*", "face": "Al₃Ti(110)", "about": "Part of a survey of atoms and small clusters of C, B, Si and P, some with N or O, which a precursor or co-reactant might leave in the thermal atomic layer deposition of Al3Ti on itself. The slab was cut from the crystal at rev-vdW-DF2's lattice (a = 3.833, c = 8.610 Å), and is 8.1 Å thick, with its lowest 57% of atoms held and Al outermost. In rev-vdW-DF2 it had the lowest surface energy of 23 endings of 9 low-index faces that aren't polar, each in its smallest cell, at chemical potentials midway between those of the film's equilibria with its two neighbouring solids. In rev-vdW-DF2's tests of this slab with Cl, CO and an adatom, a finer k-mesh than the energies' moved an energy of adsorption by up to 0.03 eV (1.9%), a wider cell (where the site was the same) by 0.007 eV (0.5%), and more held layers by 0.07 eV (4.5%), where the percentages are of those energies' mean size.", "method": "Plane-wave PAW DFT in our DFT code. rev-vdW-DF2 made the structures and vibrations, from starts that learned potentials proposed, and r²SCAN+rVV10, optB88-vdW and RPBE are single points on those structures. optB88-vdW is close kin to rev-vdW-DF2, so their agreement shows little, and RPBE has no dispersion, so it binds large fragments too weakly. A star marks what is adsorbed. Each fragment is alone in its cell on a clean face, where a film that grows is crowded and rough. Energies are electronic, with no zero-point energy unless they say so. The slab is Al66Ti18, with its lowest 48 atoms held, in a cell of 1.40 nm² by 22.5 Å, with a dipole correction. Its k-mesh is 2×2 shifted for structures and 3×3 shifted for energies, which are extrapolated from a Gaussian smearing of 0.2 eV. Each energy had a search for lower electronic states. rev-vdW-DF2's also tested for a magnet, and the other methods have spin only where it found one. Wavenumbers are with the slab held still, so by the reduced mass the stretch of a bond to one of its atoms is too low, by up to about half where that atom is much the lighter. Reactants and products are each at their lowest found, and apart, from runs that aren't among those timed here. Atoms count as bonded within 1.22 times the sum of their covalent radii plus 0.1 Å, and hollows of different stacking aren't told apart.", "search": "The learned potential PET-MAD began 18 scans and 40 guesses with the bonds half made, and refined the lowest, which it also tried at 24 other places. Another learned potential climbed from 32 copies of the lowest tops. DFT tried 3 of the lowest paths, and a lower one may exist. Moves between sites and conformers are taken to be faster than the step. One calculator jumped between all these structures, which is the likely cause of any warning on its trajectory's energy.", "known_errors": ["Against 15 barriers of small molecules on Ru, Rh, Ir and NiAl, derived from measurements (three are those of functionals that match molecular beams, one of them RPBE), the mean absolute error was 0.41 eV (46% of the mean size) in rev-vdW-DF2, 0.50 (55%) in r²SCAN+rVV10, 0.35 (39%) in optB88-vdW and 0.16 (18%) in RPBE. On average rev-vdW-DF2 put the 7 from the gas 0.56 eV (77%) too low, the 5 splittings on the surface 0.29 eV (31%) too low and the 3 recombinations 0.28 eV (22%) too high. In rev-vdW-DF2, 29 differences between them of over 0.2 eV (0.87 on average) were 58% off, and 86% had the right sign. So rev-vdW-DF2 missed our pass mark (0.2 eV and 25%, with differences under 50% off and 85% right in sign). RPBE met it. Trends between faces are barely tested. No measured case had a halogen, a precursor or a large ligand, or was on Mo or a silicide.", "No measured case had B, Si, P, a bare cluster or a C–C scission, and the error in an energy of formation grows with each atom.", "A random 162 steps were searched again on PET-MAD alone, about three times as hard and from another seed. In rev-vdW-DF2 its top was over 0.1 eV lower (about 14% of a typical barrier) in 24, and that much higher in 11. Only 10 of the lower ones were converged saddles that lead to the products, and those were at most 0.5 eV lower.", "As a test of the program alone, VASP made r²SCAN+rVV10 single points on the same structures for 1099 steps of smaller fragments without spin. Its barriers differed from our DFT code's by a mean 0.004 eV (0.6% of their mean size), and by at most 0.03."], "outcome": "The top is a saddle that was converged on DFT's forces, with a negative curvature along its mode. DFT relaxations from its two sides gave the structures before and after it. Those could stop at 0.05 eV/Å, so either may be a shelf and no true minimum.", "top_above_the_reactants_eV": {"rev-vdW-DF2": 1.02, "r²SCAN+rVV10": 1.16, "optB88-vdW": 1.0, "RPBE": 1.05, "range": "0.16 eV, 15% of their mean size (0.16 eV without RPBE)"}, "reaction_energy_eV": {"rev-vdW-DF2": 0.67, "r²SCAN+rVV10": 0.7, "optB88-vdW": 0.65, "RPBE": 0.63, "range": "0.07 eV, 11% of their mean size (0.05 eV without RPBE)", "signs": "agree"}, "rates": {"about": "By transition-state theory, at kT/h over the highest in free energy of the top and the two sides, with no tunnelling, diffusion or count of equivalent paths. Where two fragments meet, a constant is per site, and is to be multiplied by both coverages. The adsorbate's atoms vibrate harmonically on a rigid slab, with imaginary modes and those under 50 cm⁻¹ raised to that, which understates the entropy of what is loosely bound.", "°C": [200, 300, 400], "forward": {"rev-vdW-DF2_zero_point_change_to_the_top_eV": -0.03, "rev-vdW-DF2_prefactor_over_the_top_at_300_°C_per_s": "6.2e+12", "log10_rate_constant_per_s": {"rev-vdW-DF2": [2.2, 4.1, 5.4], "r²SCAN+rVV10": [0.8, 2.9, 4.4], "optB88-vdW": [2.4, 4.3, 5.6], "RPBE": [1.9, 3.8, 5.2], "range": [1.6, 1.4, 1.2], "range_without_RPBE": [1.6, 1.4, 1.2]}}, "backward": {"rev-vdW-DF2_zero_point_change_to_the_top_eV": -0.01, "rev-vdW-DF2_prefactor_over_the_top_at_300_°C_per_s": "2.8e+12", "log10_rate_constant_per_s": {"rev-vdW-DF2": [8.8, 9.5, 9.9], "r²SCAN+rVV10": [7.7, 8.5, 9.1], "optB88-vdW": [8.8, 9.4, 9.9], "RPBE": [8.0, 8.8, 9.4], "range": [1.1, 1.0, 0.8], "range_without_RPBE": [1.1, 1.0, 0.8]}}}, "in_rev-vdW-DF2": {"apart": {"SiC*": "C to 3 Al and 1 Ti; Si to 5 Al and 1 Ti", "C*": "C to 3 Al and 1 Ti", "Si*": "Si to 5 Al"}, "along_the_path": {"before": {"eV_against_the_top_on_the_structures_mesh": -0.72, "parting_C1–Si2_Å": 1.9, "bonded": "C to 3 Al and 1 Ti; Si to 4 Al and 1 Ti"}, "top": {"eV_against_the_top_on_the_structures_mesh": 0.0, "parting_C1–Si2_Å": 2.86, "bonded": "C to 3 Al and 1 Ti; Si to 3 Al and 1 Ti"}, "after": {"eV_against_the_top_on_the_structures_mesh": -0.36, "parting_C1–Si2_Å": 4.19, "bonded": "C to 3 Al and 1 Ti; Si to 5 Al"}}, "at_the_top": {"bonds_to_the_slab_Å": {"C1–Ti(s)": [1.98], "C1–Al(s)": [2.04, 2.04, 2.08], "Si2–Al(s)": [2.5, 2.5, 2.59], "Si2–Ti(s)": [2.79]}, "bader_charge_e": -3.55, "bader_charges_e": {"C1": -2.37, "Si2": -1.19}, "work_function_eV": {"clean": 4.3, "with_it": 4.41}, "d_band_centre_of_the_bonded_atoms_when_clean_eV": 1.23, "largest_move_of_a_slab_atom_Å": 0.21, "wavenumbers_cm-1": "103i 226 268 336 517 519", "structure_Å": "C1 0.00 0.00 0.17; Si2 2.74 0.00 0.99; Ti(s) 1.24 0.00 -1.37; Al(s) -1.55 0.00 -1.22; Al(s) -0.12 -2.03 0.16; Al(s) -0.12 2.03 0.16; Al(s) 3.99 0.00 -1.29; Al(s) 2.67 2.33 0.08; Al(s) 2.66 -2.33 0.07"}}, "run_times": ["a search for a fragment's poses with the learned potential PET-MAD (86 atoms): 122 s on 16 vCPUs (AMD EPYC).", "a search for a step's saddles with the learned potential PET-MAD (86 atoms): 390 s on 16 vCPUs (Intel Xeon).", "rev-vdW-DF2 search for a saddle and its ends in our DFT code, with the learned potential PET-MAD choosing the steps, 2 runs (86 atoms): 210 to 927 s each on 16 vCPUs (AMD EPYC, Intel Xeon).", "rev-vdW-DF2 relaxation of a slab in our DFT code (84 atoms): 22 s on 16 vCPUs (AMD EPYC).", "rev-vdW-DF2 single point on a slab in our DFT code, with a search for lower electronic states, 3 runs (84 to 86 atoms): 23 to 361 s each on 16 vCPUs (AMD EPYC, Intel Xeon).", "r²SCAN+rVV10 single point on a slab in our DFT code, with a search for lower electronic states, 2 runs (84 to 86 atoms): 110 to 127 s each on 16 vCPUs (AMD EPYC).", "optB88-vdW single point on a slab in our DFT code, with a search for lower electronic states, 2 runs (84 to 86 atoms): 31 to 43 s each on 16 vCPUs (AMD EPYC).", "RPBE single point on a slab in our DFT code, with a search for lower electronic states, 2 runs (84 to 86 atoms): 25 to 31 s each on 16 vCPUs (AMD EPYC).", "searches for saddles and their ends with a learned potential, and not DFT (86 atoms): 9 s on one shared H100.", "rev-vdW-DF2 force constants of an adsorbate by finite differences in our DFT code (86 atoms): 249 s on 16 vCPUs (Intel Xeon)."]}